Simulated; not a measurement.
{"material": "amorphous Ba₃₇Pb₂₃Te₄₀ oxide", "family": "optical oxide films and glasses", "design": {"base": "Pb", "second": "Te", "second_percent": 40, "third": "Ba", "third_percent": 37, "fourth": null, "fourth_percent": 0}, "nominal_atomic_percent": {"Ba": 15.42, "O": 58.33, "Pb": 9.58, "Te": 16.67}, "method": "One cell of this glass, which learned potentials quenched from the melt and DFT then relaxed. One cell's values scatter about the glass's. Springs kept the hot anions from pairing. So fast a quench leaves more disorder than a real glass has, and the composition may really crystallise or unmix. VASP then calculated the cells in r²SCAN+rVV10 at one k-point, without spin. A cell counts as relaxed if no force is over 0.15 eV/Å. A learned potential proposes how the ions follow a strain or a field, and directions in which it slides are pinned. That can leave one cell's modulus a fifth too high. The moduli are Voigt's averages, an upper bound. Neighbours are counted within 1.32 times the cation's usual distance to its three nearest anions, and their means are over the cations. The mean bond length averages each kind of bond's median. The formation energy is from the elements' crystals and molecules, whose runs had their own cutoff and k-meshes, with no correction. The electrons' responses are plain r²SCAN's. The spectrum is of independent electrons on a finer mesh, with the empty bands raised by HSE06's shift. Tauc's line is fitted where α is 30,000 to 200,000 per cm, and no gap is given where it ends well below the cells' lowest transitions. The index is at 633 nm, from ε∞ in a finite field, with that spectrum's dispersion.", "check_against_measurements": {"summary": "Against measurements on dense films and bulk glasses of oxides and oxynitrides, this method's mean error, and its root-mean-square error in a change, were: density 1% low and 5% (45 cases); Young's modulus 18% low and 21% (29 cases); index 1% high and 3% (34 cases); dielectric constant κ 3% low and 37% (76 cases); Tauc gap 13% low and 23% (31 cases, and 1 with no value). Over amorphous materials of all sorts, they were 1% high and 2% for 50 bond lengths, and 1% high and 13% for 53 coordination numbers. No formation energy or thermal conductivity was compared.", "properties": {"density": {"bar": "met", "least_change_taken_as_resolved": "12%"}, "Young's modulus": {"bar": "missed, with an error in a change of 21% (23% among films), against a bar of 11% and 64% for predicting no change", "least_change_taken_as_resolved": "26%"}, "refractive index": {"bar": "missed, with an error in a change of 4.1% among films, against a bar of 3.5% and 19% for predicting no change", "least_change_taken_as_resolved": "7%"}, "dielectric constant κ": {"bar": "missed, with an error in a change of 37% (45% among films), against a bar of 15% and 90% for predicting no change", "least_change_taken_as_resolved": "57%"}, "Tauc gap": {"bar": "missed, with an error in a change of 23%, against a bar of 9% and 39% for predicting no change", "least_change_taken_as_resolved": "26%"}, "mean bond length": {"bar": "missed, with an error in a change of 2.7% among films, against a bar of 2% and 22% for predicting no change", "least_change_taken_as_resolved": "4%"}, "mean coordination number": {"bar": "missed, with an error in a change of 13% (15% among films), against a bar of 10% and 69% for predicting no change", "least_change_taken_as_resolved": "17%"}}}, "atoms_in_the_cell": {"Ba": 15, "O": 59, "Pb": 10, "Te": 17}, "density_g_per_cm3": 5.942, "youngs_modulus_gpa": 34.401, "mean_coordination": 4.929, "mean_bond_length_angstrom": 2.443, "formation_energy_ev_per_atom": -1.851, "bulk_modulus_gpa": 29.912, "shear_modulus_gpa": 13.147, "failures": [], "structure_from_the_learned_potential": {"cubic_cell_side_angstrom": 12.687, "positions_angstrom": {"Ba": [[12.274, 0.832, 1.206], [3.121, 6.02, 7.234], [2.621, 0.013, 3.949], [2.317, 12.057, 11.281], [5.075, 2.129, 7.441], [11.418, 12.304, 8.835], [0.287, 3.056, 4.817], [9.577, 5.456, 3.571], [3.701, 4.349, 10.845], [5.725, 9.74, 1.466], [8.559, 2.191, 9.58], [8.306, 8.414, 9.251], [3.422, 8.815, 4.612], [4.326, 11.11, 8.134], [0.52, 5.369, 1.204]], "O": [[6.24, 9.033, 4.014], [2.118, 0.699, 1.137], [1.827, 3.387, 12.527], [9.893, 10.216, 7.8], [10.412, 1.782, 4.612], [2.91, 6.233, 0.156], [8.915, 0.409, 11.764], [12.609, 0.417, 3.779], [5.69, 8.908, 9.445], [9.994, 7.89, 3.143], [4.861, 11.419, 3.274], [0.389, 10.915, 0.153], [3.388, 10.345, 0.313], [0.52, 7.7, 3.016], [7.359, 11.508, 0.604], [5.249, 7.283, 5.944], [1.389, 3.002, 2.478], [9.023, 10.063, 11.481], [10.758, 7.305, 7.87], [2.381, 2.136, 6.127], [9.787, 5.311, 6.102], [1.957, 10.345, 2.837], [1.813, 8.412, 7.101], [3.758, 1.775, 11.858], [2.934, 11.029, 5.943], [0.775, 10.747, 8.628], [4.842, 12.346, 10.406], [6.973, 2.239, 1.009], [12.576, 5.211, 6.728], [3.613, 6.859, 9.696], [2.681, 3.549, 8.499], [10.54, 11.456, 1.01], [8.749, 6.989, 11.364], [7.959, 5.711, 8.911], [9.383, 0.2, 6.826], [12.187, 5.258, 3.716], [5.018, 4.503, 0.517], [7.527, 12.528, 3.81], [3.561, 8.231, 2.077], [5.359, 4.77, 7.963], [2.002, 6.114, 4.802], [7.627, 3.312, 7.361], [7.923, 3.379, 3.433], [5.7, 7.229, 0.444], [3.012, 9.598, 9.946], [8.738, 12.084, 9.338], [7.664, 4.965, 1.294], [12.245, 0.598, 6.492], [11.134, 2.413, 9.551], [11.194, 8.784, 0.503], [0.106, 0.861, 11.121], [11.7, 3.218, 12.32], [2.915, 0.722, 8.546], [5.141, 0.903, 4.994], [8.955, 4.127, 11.38], [6.686, 0.159, 7.655], [10.423, 5.753, 0.761], [7.919, 8.365, 6.371], [5.866, 2.413, 10.144]], "Pb": [[9.074, 7.763, 0.936], [8.531, 0.368, 1.621], [0.923, 10.395, 6.433], [10.531, 5.759, 11.185], [9.554, 3.552, 0.698], [1.044, 8.633, 9.172], [10.225, 8.81, 6.195], [7.092, 5.465, 11.441], [11.55, 9.365, 2.851], [8.14, 1.88, 5.219]], "Te": [[12.567, 2.686, 10.726], [7.097, 5.124, 7.352], [0.255, 6.731, 4.661], [1.745, 2.02, 7.894], [5.467, 1.096, 11.436], [6.842, 7.586, 5.013], [10.906, 5.426, 7.582], [11.205, 0.092, 5.019], [4.383, 6.215, 1.323], [4.306, 8.354, 10.595], [6.501, 3.675, 2.121], [8.181, 11.615, 7.561], [2.761, 2.469, 1.206], [7.876, 11.56, 11.385], [5.957, 11.923, 4.702], [2.145, 9.321, 1.282], [11.304, 10.477, 12.29]]}}, "structure_relaxed_by_dft": {"cubic_cell_side_angstrom": 12.651, "positions_angstrom": {"Ba": [[12.255, 0.805, 1.178], [3.133, 6.014, 7.202], [2.588, 0.002, 3.921], [2.328, 12.029, 11.254], [5.067, 2.134, 7.423], [11.395, 12.278, 8.824], [0.273, 3.045, 4.791], [9.56, 5.43, 3.561], [3.686, 4.346, 10.794], [5.677, 9.708, 1.452], [8.515, 2.176, 9.527], [8.351, 8.379, 9.206], [3.416, 8.785, 4.588], [4.354, 11.112, 8.091], [0.485, 5.366, 1.185]], "O": [[6.239, 9.037, 4.006], [2.134, 0.693, 1.139], [1.806, 3.357, 12.474], [9.891, 10.219, 7.745], [10.377, 1.794, 4.637], [2.875, 6.203, 0.155], [8.811, 0.407, 11.73], [12.529, 0.406, 3.756], [5.736, 8.917, 9.367], [9.92, 7.889, 3.142], [4.818, 11.36, 3.268], [0.389, 10.851, 0.156], [3.356, 10.293, 0.301], [0.483, 7.689, 2.98], [7.354, 11.417, 0.605], [5.267, 7.26, 5.891], [1.35, 2.987, 2.446], [9.054, 10.029, 11.461], [10.764, 7.3, 7.853], [2.36, 2.102, 6.096], [9.771, 5.355, 6.093], [1.939, 10.296, 2.804], [1.867, 8.397, 7.11], [3.768, 1.782, 11.857], [2.936, 10.999, 5.922], [0.783, 10.716, 8.612], [4.864, 12.359, 10.39], [6.909, 2.211, 1.09], [12.558, 5.224, 6.684], [3.672, 6.882, 9.684], [2.657, 3.524, 8.452], [10.519, 11.412, 0.952], [8.694, 6.966, 11.361], [7.96, 5.676, 8.871], [9.359, 0.225, 6.846], [12.175, 5.252, 3.708], [4.991, 4.495, 0.52], [7.498, 12.381, 3.802], [3.527, 8.184, 2.05], [5.375, 4.762, 7.914], [2.021, 6.175, 4.755], [7.629, 3.309, 7.295], [7.839, 3.415, 3.481], [5.652, 7.195, 0.448], [3.067, 9.598, 9.907], [8.707, 12.016, 9.332], [7.598, 4.932, 1.309], [12.214, 0.564, 6.466], [11.085, 2.4, 9.543], [11.153, 8.741, 0.5], [0.113, 0.886, 11.083], [11.644, 3.212, 12.287], [2.912, 0.716, 8.516], [5.163, 0.86, 4.992], [8.892, 4.086, 11.366], [6.697, 0.186, 7.666], [10.357, 5.71, 0.794], [7.905, 8.365, 6.341], [5.838, 2.451, 10.139]], "Pb": [[9.005, 7.754, 0.946], [8.484, 0.328, 1.649], [0.925, 10.351, 6.421], [10.47, 5.717, 11.172], [9.486, 3.508, 0.716], [1.087, 8.608, 9.169], [10.224, 8.795, 6.147], [7.027, 5.443, 11.436], [11.489, 9.373, 2.84], [8.084, 1.853, 5.222]], "Te": [[12.52, 2.703, 10.698], [7.108, 5.118, 7.307], [0.259, 6.734, 4.626], [1.734, 1.994, 7.858], [5.475, 1.131, 11.429], [6.859, 7.582, 4.973], [10.903, 5.428, 7.558], [11.145, 0.097, 5.009], [4.335, 6.191, 1.323], [4.378, 8.384, 10.546], [6.436, 3.668, 2.161], [8.17, 11.593, 7.552], [2.741, 2.47, 1.196], [7.852, 11.478, 11.359], [5.92, 11.826, 4.691], [2.112, 9.274, 1.257], [11.285, 10.407, 12.226]]}}, "run_times": ["melt and quench on the learned potential PET-MAD-S 1.6 (with VASP's single points, to correct its pressure), 6 runs (99 to 103 atoms): 9,876 to 20,886 s each on 4 vCPUs (AMD EPYC).", "r²SCAN+rVV10 relaxation in VASP, 6 runs (99 to 103 atoms): 891 to 5,256 s each on 16 vCPUs (AMD EPYC, Intel Xeon).", "r²SCAN response to a field in VASP, 4 runs (99 to 103 atoms): 1,774 to 4,407 s each on 16 vCPUs (AMD EPYC, Intel Xeon).", "r²SCAN+rVV10 force constants in VASP, 4 runs (99 to 103 atoms): 548 to 1,411 s each on 16 vCPUs (AMD EPYC, Intel Xeon).", "r²SCAN+rVV10 elastic constants in VASP, 6 runs (99 to 103 atoms): 931 to 4,022 s each on 16 vCPUs (AMD EPYC, Intel Xeon).", "HSE06 levels in VASP, 4 runs (99 to 103 atoms): 317 to 628 s each on 16 vCPUs (AMD EPYC, Intel Xeon).", "r²SCAN optical spectrum in VASP, 4 runs (99 to 103 atoms): 808 to 1,559 s each on 16 vCPUs (AMD EPYC, Intel Xeon).", "r²SCAN response to a field in VASP (again, by damped steps, as the Born charges had missed their sum rule) (103 atoms): 3,589 s on 16 vCPUs (AMD EPYC)."]}